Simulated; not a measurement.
{"formula": "C8H9F8N4NiP", "space_group": "C2/c", "property": "magnetic ordering temperature, exchange couplings and magnons", "method": {"name": "r²SCAN+rVV10 fit to collinear orders' energies, with a classical Monte Carlo", "program": "The DFT code and UppASD 6.0.2", "known_error": "On insulators in our tests, it came within a quarter of the measured ordering temperature for 8 of 17, and was mostly too high."}, "notes": ["The couplings are from the energies of collinear orders, with the relaxed crystal held. 11 runs were made, in cells of up to 124 atoms. The k-meshes have 9 to 18 points.", "The magnons are from linear spin-wave theory without anisotropy.", "The Curie–Weiss temperature is much rougher than an ordering temperature, and can have the wrong sign where couplings compete.", "A coupling's neighbours are the number of such pairs that an atom of its first site has, on average.", "With the same couplings, quantum spins S would have mean-field and Curie–Weiss temperatures (S + 1)/S times as large as these classical ones.", "For Cr, Mn, Fe and Ni, r²SCAN's couplings are about 1.2 to 2.2 times too strong (judging by Alaei et al., arXiv:2504.15764). Classical spins order too low, which partly hides that in the temperature.", "The remaining notes are on the crystal's structure and ground state.", "Without a U, the gap in r²SCAN+rVV10 of a compound with moments on an open d shell can be several times too narrow.", "r²SCAN+rVV10 can choose the wrong magnetic order, or give one to a crystal that really has none."], "caution": "The crystal's structure or ground state is in some doubt; see the notes after the results.", "structure": {"cell": {"a": 9.93, "b": 9.668, "c": 12.109, "beta": 100.53}, "sites": [["Ni", "4a", 0, 0, 0], ["C", "8f", 0.1638, 0.2528, 0.0723], ["C", "8f", 0.1869, 0.1947, 0.4039], ["C", "8f", 0.2108, 0.2079, 0.5944], ["C", "8f", 0.2349, 0.1481, 0.9247], ["P", "4e", 0, 0.5523, 0.25], ["N", "8f", 0.1474, 0.1519, 0.498], ["N", "8f", 0.1485, 0.1505, 0.9971], ["H", "4e", 0, -0.0026, 0.25], ["H", "8f", 0.0941, 0.2571, 0.1311], ["H", "8f", 0.1367, 0.1508, 0.3251], ["H", "8f", 0.1788, 0.1744, 0.6705], ["H", "8f", 0.225, 0.0661, 0.8629], ["F", "4e", 0, 0.3834, 0.25], ["F", "4e", 0, 0.7197, 0.25], ["F", "8f", 0.0085, 0.4489, 0.8842], ["F", "8f", 0.0465, 0.0052, 0.1716], ["F", "8f", 0.1656, 0.4486, 0.7679]], "relaxed_in": "r²SCAN+rVV10", "starting_structure": "a measured one from the Crystallography Open Database"}, "values": {"neel_temperature_K": 9.9, "mean_field_temperature_K": 14, "curie_weiss_temperature_K": -14, "model_keeps_the_order": true, "magnon_bandwidth_meV": 3.7, "fastest_magnon_speed_km_per_s": 2.5, "slowest_magnon_speed_km_per_s": 1.4, "mean_spins_with_what_they_induce_μB": {"Ni": 2.0}, "chief_couplings": [{"pair": "Ni–Ni", "distance_Å": 6.05, "neighbours": 2, "spins": "opposed", "J_meV": -0.34}, {"pair": "Ni–Ni", "distance_Å": 6.93, "neighbours": 2, "spins": "opposed", "J_meV": -0.78}, {"pair": "Ni–Ni", "distance_Å": 6.93, "neighbours": 2, "spins": "opposed", "J_meV": -0.73}, {"pair": "Ni–Ni", "distance_Å": 8.58, "neighbours": 4, "spins": "parallel", "J_meV": -0.01}]}, "ground_state": {"method": "r²SCAN+rVV10", "program": "dft", "energy_above_hull_meV_per_atom": 179, "magnetic_order": "antiferromagnetic"}, "notes_on_the_results": {"notes": ["They are fitted to E = −Σ J e·e over pairs of unit vectors, so a positive J favours parallel spins. There are 4 couplings, out to 8.6 Å, which take in those of longer bonds. The fit misses the energies by 0.00 meV per spin, where those energies span 3.7 meV per spin.", "All of one atom's couplings add up to: Ni +3.68 meV. In such a sum each counts as positive where it favours this order. In the model, parallel spins lie 3.7 meV per spin above this order, with the structure held.", "In the model this order is stable against every small turn, so no spiral, canting or other order lies lower.", "The remaining notes are on the crystal's structure and ground state.", "Its volume ends 7% smaller than in the measured structure from which it began."]}, "run_times": {"this_property": ["r²SCAN+rVV10 single point, 11 runs (spin-polarised): from 15 s (62 atoms, 18 k-points) to 40 s (124 atoms, 12 k-points) on 16 vCPUs (AMD EPYC), summing to 5.1 min.", "UppASD, classical Heisenberg Monte Carlo temperature scan with the model's ground state and spin waves (4 spins and 20 couplings per cell, supercells of some thousands of spins): 18 s on 16 vCPUs (AMD EPYC).", "Together these used 87 vCPU-minutes."]}}